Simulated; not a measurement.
{"formula": "ErTaO4", "space_group": "P2/c", "property": "dielectric response", "method": {"name": "r²SCAN perturbation theory, at 0 K", "program": "our DFT code", "known_error": "In our tests against measurements, in r²SCAN, electronic permittivities under 5, in transition metals' compounds, were typically 10% off (4 crystals), and static ones under 20 were 4% off (85, mostly measured at room temperature); in oxides with 4f in the core, three electronic ones were within 7% and four static ones under 30 were 1 to 22% off."}, "notes": ["The indices and the reflectance, at normal incidence, hold well below the gap and above the vibrations, and the polarisability is by Clausius and Mossotti's relation. A single permittivity is a mean over directions, and the single index and the reflectance follow from the mean electronic permittivity. The principal indices are listed lowest first, and the birefringence is their spread.", "Tensors have x along a and y in the plane of a and b, and a Born tensor is that of the atom at its site's listed position, with a row for each direction of the field. An element's sites are numbered in the structure's order.", "The listed frequencies are harmonic, at Γ and transverse, with each degenerate set given once. Stability away from Γ wasn't calculated.", "The values leave out spin–orbit coupling.", "The remaining notes are on the crystal's structure and ground state.", "Er is calculated as trivalent, with its 4f electrons held in the core, so their moment and levels are left out. Its PAW file is pslibrary's, regenerated with an added f projector that was set by agreement with VASP.", "The gap in r²SCAN is usually too narrow, but the 4f levels that are left out, above all Pr's and Tb's, can really lie inside a wide gap, and make the real one narrower still.", "The ground state's values with spin–orbit coupling are our DFT code's without it, plus the changes that VASP finds in r²SCAN, since our DFT code can't add it with our PAW files that hold 4f electrons in the core."], "structure": {"cell": {"a": 5.077, "b": 5.405, "c": 5.265, "beta": 96.34}, "sites": [["Er", "2e", 0, 0.2344, 0.25], ["Ta", "2f", 0.5, 0.6978, 0.25], ["O", "4g", 0.2495, 0.0802, 0.596], ["O", "4g", 0.2655, 0.4375, 0.9913]], "relaxed_in": "r²SCAN", "starting_structure": "a calculated one from the Materials Project"}, "values": {"static_permittivity": 16.0, "electronic_permittivity": 4.33, "ionic_permittivity": 11.7, "refractive_index": 2.08, "principal_refractive_indices": [2.049, 2.059, 2.132], "birefringence": 0.083, "reflectance_below_the_gap": 0.123, "electronic_polarisability_Å3_per_formula_unit": 9.01, "static_permittivity_tensor": [[19.5, 0, 3.5], [0, 13.6, 0], [3.5, 0, 15.0]], "electronic_permittivity_tensor": [[4.45, 0, 0.15], [0, 4.24, 0], [0.15, 0, 4.29]], "born_charges_e": [{"site": "Er", "mean": 4.17, "tensor": [[4.63, 0, 0.14], [0, 3.83, 0], [0.16, 0, 4.05]]}, {"site": "Ta", "mean": 5.52, "tensor": [[5.53, 0, 0.38], [0, 5.57, 0], [0.45, 0, 5.47]]}, {"site": "O1", "mean": -2.44, "tensor": [[-2.56, -1.02, -0.82], [-1.11, -2.58, -0.32], [-0.89, -0.3, -2.17]]}, {"site": "O2", "mean": -2.41, "tensor": [[-2.52, 0.1, 0.56], [0.02, -2.12, -0.51], [0.59, -0.5, -2.59]]}], "infrared_active_frequencies_cm-1": [136, 139, 156, 197, 264, 265, 305, 320, 388, 418, 539, 552, 621, 660, 801], "permittivity_that_each_adds": [0.38, 1.22, 1.31, 1.94, 0.02, 1.2, 2.01, 0.1, 1.0, 0.71, 0.79, 0.05, 0.33, 0.57, 0.04], "other_optical_frequencies_cm-1": [107, 108, 125, 146, 182, 182, 223, 285, 286, 359, 420, 433, 510, 511, 667, 673, 704, 820], "highest_polar_longitudinal_frequency_cm-1": 833}, "ground_state": {"method": "r²SCAN", "program": "our DFT code", "energy_above_hull_meV_per_atom": 0, "magnetic_order_without_4f_moments": "none"}, "notes_on_the_results": {"notes": ["Of the 11.7 that the ions add to the mean permittivity, 2.01 comes from the vibration at 305 cm⁻¹ (kinetic energy 87% O and 11% Ta), 1.94 from that at 197 cm⁻¹ (89% O) and 1.31 from that at 156 cm⁻¹ (40% Er, 32% Ta and 28% O). The lowest vibration that adds 0.1 or more is at 136 cm⁻¹ (56% Er and 39% Ta), and adds 0.38. The polar vibrations' mean frequency, weighted by what each adds and taken over inverse squares, is 219 cm⁻¹.", "The lowest optical vibration's kinetic energy is 51% Er, 38% Ta and 11% O, and the highest one's 97% O.", "The structure's symmetry forbids piezoelectricity."]}, "run_times": {"this_property": ["Our DFT code, r²SCAN DFPT Γ-point phonons, permittivity and Born charges with their ground state (12 atoms, 72 k-points, 288-point k-mesh for the field's response in a reduced basis, 8×8×8 k-mesh for the sum of the electric susceptibility): 3.7 min on 16 vCPUs (AMD EPYC)."]}}